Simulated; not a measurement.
{"formula": "In2AsP", "space_group": "P-4m2", "property": "Bader charges", "method": {"name": "r²SCAN+rVV10, with Bader's analysis of the density", "program": "our DFT code", "known_error": "In our tests on over 100 crystals, our DFT code's and VASP's mean charges of an element differed by 0.01 e in the median, and by about 0.3 e at most, in perchlorates, where our DFT code's match a calculation with all the electrons."}, "notes": ["A Bader charge is not an oxidation state: in a salt it's usually smaller, and in an alloy it also counts how the atoms share the space.", "Our own script averages the atoms' charges, and gives any maximum of the density on a bond between two like atoms of a non-metal or metalloid to those atoms."], "caution": "The crystal's structure or ground state is in some doubt; see the notes after the results.", "structure": {"cell": {"a": 4.231, "c": 5.98}, "sites": [["In", "2g", 0, 0.5, 0.2578], ["As", "1a", 0, 0, 0], ["P", "1c", 0.5, 0.5, 0.5]], "relaxed_in": "r²SCAN+rVV10", "starting_structure": "a calculated one from the Materials Project"}, "values": {"mean_charges_e": {"In": 0.9, "As": -0.85, "P": -0.95}, "mean_basin_volumes_Å3": {"In": 22.4, "As": 32.2, "P": 30.2}}, "ground_state": {"method": "r²SCAN+rVV10", "program": "our DFT code", "energy_above_hull_meV_per_atom": 5, "magnetic_order": "none"}, "notes_on_the_results": {"notes": ["The remaining notes are on the crystal's structure and ground state.", "At its size, the gap in r²SCAN+rVV10 is typically 20 to 40% too narrow, by our tests, and can be under half the real one."]}, "run_times": {"this_property": ["Our DFT code, r²SCAN+rVV10 single point with Bader charges (4 atoms, 392 k-points): 9 s on 4 vCPUs (AMD EPYC)."]}}